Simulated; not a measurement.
{"formula": "SrPd4In2Ga", "space_group": "R-3m", "property": "Bader charges", "method": {"name": "r²SCAN, with Bader's analysis of the density", "program": "our DFT code", "known_error": "In our tests on over 100 crystals, our DFT code's and VASP's mean charges of an element differed by 0.01 e in the median, and by about 0.3 e at most, in perchlorates, where our DFT code's match a calculation with all the electrons."}, "notes": ["Sites are numbered by element in the order of the structure's list, and are given only where an element's atoms differ by 0.05 e or more.", "A Bader charge is not an oxidation state: in a salt it's usually smaller, and in an alloy it also counts how the atoms share the space.", "Our own script averages the atoms' charges, and gives any maximum of the density on a bond between two like atoms of a non-metal or metalloid to those atoms.", "Electrons between the atoms, as in an electride, count as an atom's unless the density has a maximum there."], "structure": {"cell": {"a": 4.513, "c": 27.192}, "sites": [["Sr", "3a", 0, 0, 0], ["Pd", "6c", 0, 0, 0.1372], ["Pd", "6c", 0, 0, 0.4095], ["In", "6c", 0, 0, 0.241], ["Ga", "3b", 0, 0, 0.5]], "relaxed_in": "r²SCAN", "starting_structure": "a calculated one from the Alexandria database"}, "values": {"mean_charges_e": {"Sr": 1.41, "Pd": -0.72, "In": 0.44, "Ga": 0.57}, "charges_of_unlike_sites_e": {"Pd1": -0.49, "Pd2": -0.94}, "mean_basin_volumes_Å3": {"Sr": 20.1, "Pd": 21.8, "In": 20.0, "Ga": 12.5}}, "ground_state": {"method": "r²SCAN", "program": "our DFT code", "energy_above_hull_meV_per_atom": 93, "magnetic_order": "none"}, "run_times": {"this_property": ["Our DFT code, r²SCAN single point with Bader charges (8 atoms, 722 k-points): 33 s on 4 vCPUs (AMD EPYC)."]}}